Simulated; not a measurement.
{"formula": "Cs2RbBiF6", "space_group": "Fm-3m", "property": "point defect", "of": {"defect": "F vacancy"}, "method": {"name": "r²SCAN supercell at one k-point, searched from several starting structures in PBEsol, corrected for its size, and set against HSE06's band edges", "program": "VASP 6.6.1, with our DFT code for the band edges and the permittivity, and pydefect 0.10.1 for the correction", "known_error": "Seven anion vacancies' levels were 0.6 eV from measured ones on average; formation energies were 0.5 eV off for Schottky and Frenkel pairs, nearly all in halides, and a like calculation of neutral oxygen vacancies was 0.8 eV off."}, "notes": ["The band edges are HSE06's, by our DFT code, 6.1 eV apart. Aligned by the mean electrostatic potential, HSE06's valence-band top lies 0.66 eV below r²SCAN's, and its conduction-band bottom 0.18 eV above r²SCAN's, whose gap is 5.26 eV with the supercell's settings. These values leave out spin–orbit coupling, which narrows the ground state's gap by 0.78 eV. Unless it is said below, a deep level stays put while those edges move, so its depth changes by that edge's shift.", "The remaining notes are on the crystal's structure and ground state.", "A real form can lie above another if it is made at high pressure or temperature. DFT can also misrank two forms, as r²SCAN puts rutile above anatase, and hcp Co above bcc.", "Without spin–orbit coupling, the gap in r²SCAN of a compound of Pb, Bi or Po can be far wider than the real one, as it is in PbTe and Bi₂Te₃.", "With spin–orbit coupling a gap in r²SCAN is usually too narrow, so it needn't be nearer the real one than the gap without."], "caution": "Some of these results are doubtful; see the notes after them.", "structure": {"cell": {"a": 9.813}, "sites": [["Cs", "8c", 0.25, 0.25, 0.25], ["Rb", "4a", 0, 0, 0], ["Bi", "4b", 0.5, 0.5, 0.5], ["F", "24e", 0.2703, 0, 0]], "relaxed_in": "r²SCAN", "starting_structure": "a measured one from the Crystallography Open Database"}, "values": {"stable_charges": null, "transition_levels": null, "formation_energy_with_fermi_level_at_valence_band_top_eV": null, "formation_energy_with_fermi_level_in_mid_gap_eV": null}, "ground_state": {"method": "r²SCAN", "program": "our DFT code", "energy_above_hull_meV_per_atom": 19, "magnetic_order": "none"}, "notes_on_the_results": {"notes": ["By its imaginary polar vibration the perfect crystal would distort at 0 K, and these numbers are for the undistorted form.", "Charges from +1 to −1 were calculated, in a supercell of 50 atoms whose images lie 9.8 Å apart. There, at one mean-value k-point, away from Γ, VASP relaxed four defect structures with PBEsol, and then, with r²SCAN, the best at each charge that the defect held. A relaxation stops, often at its first step in the second functional, once it is predicted to gain under 4 meV more in the first or 8 meV in the second, and that gain is counted. One that runs out of steps may have up to 50 meV left. The size correction (after Kumagai and Oba) uses a static permittivity taken as 61. In our DFT code's perturbation theory with r²SCAN a polar vibration is imaginary, at 47i cm⁻¹, so the crystal has no static permittivity of its own, and that vibration is taken as real and very soft.", "The defect's levels aren't settled, since at a charge of +1 and −1 the whole cell rearranged. Started from the same rearrangement, the perfect supercell falls by 1.22 eV in PBEsol, so at the search's rough settings the crystal itself isn't stable.", "These further numbers aren't settled. States at a charge of +1 and −1 aren't counted, since the whole cell rearranged. If they are counted, then by r²SCAN's own states, at +1 and −1, (+1/−1) lies 2.37 eV below the conduction-band bottom. A rearranged cell's energy may include the 1.22 eV that the perfect supercell gains too. The formation energy in mid-gap is then −0.26 eV, under the conditions of growth that favour the defect most.", "The remaining notes are on the crystal's structure and ground state.", "The crystal lies 19 meV per atom above another structure of this formula, one from Alexandria in space group P2_1/c."]}, "run_times": {"this_property": ["Our DFT code, r²SCAN single point (10 atoms, 4×4×4 k-mesh): 6 s on 4 vCPUs (AMD EPYC).", "Our DFT code, HSE06 single point with band energies (10 atoms, 3×3×3 k-mesh, bands at 2 k-points): 30 s on 16 vCPUs (Intel Xeon).", "Our DFT code, r²SCAN single point with band energies (10 atoms, 5×5×5 k-mesh, bands at 4 k-points): 9 s on 4 vCPUs (Intel Xeon).", "Our DFT code, r²SCAN DFPT Γ-point phonons, permittivity and Born charges with their ground state (10 atoms, 4×4×4 k-mesh, further k-points of its own for the field's response): 22 s on 16 vCPUs (AMD EPYC).", "pydefect, finite-size charge corrections, 6 runs: 2 to 3 s each on 4 vCPUs, summing to 15 s.", "Its runs, timed or not, include those on the perfect crystal, and any on an element, but not those behind its hull of competing phases."]}}